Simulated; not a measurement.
{"formula": "Fe4OF6", "space_group": "P4_2/nmc", "property": "effective masses", "method": {"name": "r²SCAN+U without spin–orbit coupling or phonons, as the bare bands' conductivity masses, averaged over each edge's carriers at 300 K", "program": "The DFT code and BoltzTraP2 26.3.1"}, "notes": ["A carrier's mass is the harmonic mean over directions.", "The distance to the next band is the least at one k-point, among the states within 0.1 eV of the edge.", "The masses are averaged over magnetic domains.", "The moments are held in their order, which a real crystal may have lost at 300 K. Another order, even of nearly the same energy, can halve or double a heavy mass.", "Values are capped at 50 mₑ. A heavier mass is only rough, and the interpolation's noise can make it far too light.", "These masses can depend strongly on the U, and with the same U two codes differed by a quarter in one of our tests. Real carriers in such a crystal may hop as small polarons, which are left out.", "Coordinates of k are in the reciprocal axes of the conventional cell.", "The remaining notes are on the crystal's structure and ground state.", "In our tests on five chlorides and bromides, the gap in r²SCAN with a U was up to 1.5 eV too narrow. We have tested no fluoride, whose gap may be several eV too narrow.", "r²SCAN+U can choose the wrong magnetic order, or give one to a crystal that really has none."], "caution": "Some of these results are doubtful; see the notes after them.", "structure": {"origin_choice": 2, "cell": {"a": 6.985, "c": 5.1}, "sites": [["Fe", "8g", 0.25, 0.0012, 0.0493], ["O", "2a", 0.75, 0.25, 0.75], ["F", "4d", 0.25, 0.25, 0.309], ["F", "8f", 0.5434, 0.4566, 0.25]], "relaxed_in": "r²SCAN+U (U = 2.5 eV on Fe)", "starting_structure": "a calculated one from the Materials Project"}, "values": {"electron_mass_mₑ": 0.5, "electron_masses_by_direction_mₑ": {"in the ab plane": 0.51, "along c": 0.48}, "electron_density_of_states_mass_mₑ": 0.49, "effective_density_of_conduction_states_at_300_K_per_cm3": 8.7e+18, "conduction_bottom_at": "Γ", "distance_to_the_next_conduction_band_of_its_spin_eV": 0.6, "hole_mass_mₑ": "over 50", "hole_masses_by_direction_mₑ": {"in the ab plane": "over 50", "along c": 40}, "hole_density_of_states_mass_mₑ": 36, "effective_density_of_valence_states_at_300_K_per_cm3": 5.3e+21, "valence_top_at": "near k = (0, 0, 0.36)", "distance_to_the_next_valence_band_of_its_spin_eV": 0.0}, "ground_state": {"method": "r²SCAN+U", "program": "dft", "energy_above_hull_meV_per_atom": 64, "magnetic_order": "antiferromagnetic"}, "notes_on_the_results": {"notes": ["The valence band comes within 0.02 eV of its top at Γ too.", "Holes, whose edge lies at a point near k = (0, 0, 0.36): 87 mₑ in the ab plane and 40.2 along c, with a harmonic mean of 63. Their band comes within 0.02 eV of that edge at Γ, where the gap counts as direct. Their density-of-states mass, with all bands and valleys, is 35.7 mₑ. At the edge's own wavevector, the next band of its spin lies 0.02 eV lower. Among the states within 0.1 eV of the edge, that vertical distance falls to zero.", "The remaining notes are on the crystal's structure and ground state.", "Started from a learned potential's guess instead, DFT relaxes the crystal into another form, with space group P4_2/nmc and 11.76 Å³ per atom, which is 23 meV per atom lower, and which the energy above the hull doesn't count.", "The lowest calculated mixture of competing phases rests on the fitted energy of Fe, with which that metal's compounds are usually off by 0.1 eV for each of its atoms, and seldom by over 0.3. Alloys and other metal-rich compounds of Fe are left out in r²SCAN+U, and one of them might lower the mixture."], "on_the_method": {"known_error": "We have no test on magnets or on bands as narrow as its holes', whose masses depend strongly on the functional and the U, and whose real carriers often hop as small polarons."}}, "run_times": {"this_property": ["r²SCAN+U single point with band energies, 6 runs (22 atoms, 144 k-points, spin-polarised): from 32 s (bands at 1 k-point) to 4.7 min (bands at 320 k-points) on 16 vCPUs (Intel Xeon), summing to 12 min.", "BoltzTraP2, band interpolation and Boltzmann transport (22 atoms, 10 bands, 154 irreducible k-points): 6 s on 4 vCPUs (AMD EPYC).", "Together these used 3.1 vCPU-hours."]}}